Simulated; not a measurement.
{"formula": "La2Ir12P7", "space_group": "P-6", "property": "Bader charges", "method": {"name": "r²SCAN, with Bader's analysis of the density", "program": "our DFT code", "known_error": "In our tests on over 100 crystals, our DFT code's and VASP's mean charges of an element differed by 0.01 e in the median, and by about 0.3 e at most, in perchlorates, where our DFT code's match a calculation with all the electrons."}, "notes": ["Sites are numbered by element in the order of the structure's list, and are given only where an element's atoms differ by 0.05 e or more.", "A Bader charge is not an oxidation state: in a salt it's usually smaller, and in an alloy it also counts how the atoms share the space.", "Our own script averages the atoms' charges, and gives any maximum of the density on a bond between two like atoms of a non-metal or metalloid to those atoms.", "Electrons between the atoms, as in an electride, count as an atom's unless the density has a maximum there.", "The values leave out spin–orbit coupling."], "values": {"mean_charges_e": {"La": 1.61, "Ir": -0.3, "P": 0.06}, "charges_of_unlike_sites_e": {"Ir1": -0.36, "Ir2": -0.3, "Ir3": -0.38, "Ir4": -0.17, "P1": 0.22, "P2": 0.07, "P3": -0.01}, "mean_basin_volumes_Å3": {"La": 17.6, "Ir": 16.7, "P": 12.2}}, "structure": {"cell": {"a": 9.682, "c": 3.955}, "sites": [["La", "1a", 0, 0, 0], ["La", "1d", "1/3", "2/3", 0.5], ["Ir", "3j", 0.1147, 0.3964, 0], ["Ir", "3j", 0.4013, 0.2278, 0], ["Ir", "3k", 0.0495, 0.7866, 0.5], ["Ir", "3k", 0.5111, 0.0556, 0.5], ["P", "1e", "2/3", "1/3", 0], ["P", "3j", 0.0731, 0.6182, 0], ["P", "3k", 0.266, 0.0478, 0.5]], "relaxed_in": "r²SCAN", "starting_structure": "a calculated one from the Alexandria database"}, "ground_state": {"method": "r²SCAN", "program": "our DFT code", "energy_above_hull_meV_per_atom": 78, "magnetic_order": "none"}, "run_times": {"this_property": ["Our DFT code, r²SCAN single point with Bader charges (21 atoms, 325 k-points): 51 s on 16 vCPUs (Intel Xeon)."]}}